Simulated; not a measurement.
{"formula": "Rb3Mg2CdCl9", "space_group": "P-3m1", "property": "refractive index and optical absorption", "method": {"name": "r²SCAN+rVV10 by independent particles, moved to HSE06's gap, without excitons, local fields, phonons or spin–orbit coupling", "program": "dft", "known_error": "In our tests on 54 crystals with direct gaps over 1.2 eV, it missed the refractive index measured below the gap by 3% on average, while Abbe numbers were about a quarter too high, and absorption near the edge was often only half the measured."}, "notes": ["The onsets rest on HSE06's gap, which is too narrow in such halides, and leave out excitons, which lower a real edge and so take back part of that error. In our tests on five, that gap lay from 1.5 eV under the measured edge of absorption to 0.3 above it.", "The remaining notes are on the crystal's structure and ground state.", "The gap of a halide in r²SCAN+rVV10 is typically 25 to 35% too narrow, by our tests."], "structure": {"cell": {"a": 7.125, "c": 8.733}, "sites": [["Rb", "1a", 0, 0, 0], ["Rb", "2d", "1/3", "2/3", 0.335], ["Mg", "2d", "1/3", "2/3", 0.84], ["Cd", "1b", 0, 0, 0.5], ["Cl", "3e", 0.5, 0, 0], ["Cl", "6i", 0.1706, 0.8294, 0.6728]], "relaxed_in": "r²SCAN+rVV10", "starting_structure": "a calculated one from the Alexandria database"}, "values": {"refractive_index_at_long_wavelengths": 1.7, "electronic_permittivity": 2.9, "refractive_index_at_589_nm": 1.72, "birefringence_at_long_wavelengths": 0.0, "birefringence_at_589_nm": 0.0, "abbe_number": 46, "onset_of_direct_absorption_at_1_per_μm_eV": 5.22, "onset_above_band_gap_eV": 0.43, "onset_of_direct_absorption_at_10_per_μm_eV": 6.39, "direct_absorption_at_589_nm_per_μm": 0, "efficiency_of_an_ideal_solar_cell_0.5_μm_thick_by_direct_absorption_percent": 0.0}, "ground_state": {"method": "r²SCAN+rVV10", "program": "dft", "energy_above_hull_meV_per_atom": 10, "magnetic_order": "none"}, "notes_on_the_results": {"notes": ["Every transition is moved up by 0.72 eV, which makes the least direct gap 4.96 eV, as in HSE06. The band gap in HSE06 is 4.79 eV, and without phonons nothing is absorbed between the two.", "The transition across r²SCAN+rVV10's least direct gap, at Γ, is forbidden or nearly so: its Kane energy 2|p|²/m is under 0.01 eV. The first transition at that point whose mean Kane energy is 1 eV or more lies 0.25 eV higher.", "Up to 12 eV, the mean ε₂, smoothed by 0.1 eV, has peaks of 0.59 at 6.5 eV, 3.3 at 8.3 eV, 4.9 at 9.9 eV and 4.6 at 10.7 eV."]}, "run_times": {"this_property": ["HSE06 single point with band energies (15 atoms, 18 k-points, bands at 2 k-points): 23 s on 16 vCPUs (Intel Xeon).", "r²SCAN+rVV10 single point with independent-particle optics (15 atoms, 4×4×4 k-mesh, 135 bands, k·p interpolation between the k-points): 80 s on 4 vCPUs (Intel Xeon).", "r²SCAN+rVV10 single point with independent-particle optics (15 atoms, 4×4×4 k-mesh, 1 k-point for the optics, 35 empty bands): 35 s on 4 vCPUs (Intel Xeon).", "Together these used 14 vCPU-minutes."]}}